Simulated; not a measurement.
{"material": "amorphous Zn₅₁Ga₂₆Mg₂₃ oxide", "family": "amorphous oxide semiconductors", "design": {"base": "Zn", "second": "Ga", "second_percent": 26, "third": "Mg", "third_percent": 23, "fourth": null, "fourth_percent": 0}, "nominal_atomic_percent": {"Ga": 12.21, "Mg": 10.8, "O": 53.05, "Zn": 23.94}, "method": "One cell of this glass, which learned potentials quenched from the melt and DFT then relaxed. One cell's values scatter about the glass's. Springs kept the hot anions from pairing. So fast a quench leaves more disorder than a real glass has, and the composition may really crystallise or unmix. VASP then calculated the cells in r²SCAN+rVV10 at one k-point, without spin. A cell counts as relaxed if no force is over 0.15 eV/Å. A learned potential proposes how the ions follow a strain or a field, and directions in which it slides are pinned. That can leave one cell's modulus a fifth too high. The moduli are Voigt's averages, an upper bound. Neighbours are counted within 1.32 times the cation's usual distance to its three nearest anions, and their means are over the cations. The mean bond length averages each kind of bond's median. The formation energy is from the elements' crystals and molecules, whose runs had their own cutoff and k-meshes, with no correction. The electrons' responses are plain r²SCAN's. The spectrum is of independent electrons on a finer mesh, with the empty bands raised by HSE06's shift. Tauc's line is fitted where α is 30,000 to 200,000 per cm, and no gap is given where it ends well below the cells' lowest transitions. The index is at 633 nm, from ε∞ in a finite field, with that spectrum's dispersion.", "check_against_measurements": {"summary": "Against measurements on dense films and bulk glasses of oxides and oxynitrides, this method's mean error, and its root-mean-square error in a change, were: density 1% low and 5% (45 cases); Young's modulus 18% low and 21% (29 cases); index 1% high and 3% (34 cases); dielectric constant κ 3% low and 37% (76 cases); Tauc gap 13% low and 23% (31 cases, and 1 with no value). Over amorphous materials of all sorts, they were 1% high and 2% for 50 bond lengths, and 1% high and 13% for 53 coordination numbers. No formation energy or thermal conductivity was compared.", "properties": {"density": {"bar": "met", "least_change_taken_as_resolved": "12%"}, "Young's modulus": {"bar": "missed, with an error in a change of 21% (23% among films), against a bar of 11% and 64% for predicting no change", "least_change_taken_as_resolved": "26%"}, "refractive index": {"bar": "missed, with an error in a change of 4.1% among films, against a bar of 3.5% and 19% for predicting no change", "least_change_taken_as_resolved": "7%"}, "dielectric constant κ": {"bar": "missed, with an error in a change of 37% (45% among films), against a bar of 15% and 90% for predicting no change", "least_change_taken_as_resolved": "57%"}, "mean bond length": {"bar": "missed, with an error in a change of 2.7% among films, against a bar of 2% and 22% for predicting no change", "least_change_taken_as_resolved": "4%"}, "mean coordination number": {"bar": "missed, with an error in a change of 13% (15% among films), against a bar of 10% and 69% for predicting no change", "least_change_taken_as_resolved": "17%"}}}, "atoms_in_the_cell": {"Ga": 12, "Mg": 11, "O": 53, "Zn": 24}, "density_g_per_cm3": 5.011, "youngs_modulus_gpa": 109.715, "mean_coordination": 4.426, "mean_bond_length_angstrom": 1.97, "formation_energy_ev_per_atom": -1.988, "static_dielectric_constant": 11.18, "refractive_index": 1.924, "bulk_modulus_gpa": 98.209, "shear_modulus_gpa": 41.755, "electronic_dielectric_constant": 3.562, "hse06_gap_between_levels_at_gamma_ev": 3.05, "failures": [], "structure_from_the_learned_potential": {"cubic_cell_side_angstrom": 10.587, "positions_angstrom": {"Ga": [[6.64, 8.689, 4.976], [7.874, 7.286, 2.832], [2.465, 2.28, 5.958], [9.263, 8.659, 0.813], [4.358, 8.545, 7.647], [3.907, 7.666, 3.586], [7.362, 7.92, 7.728], [2.081, 10.221, 2.438], [9.63, 7.435, 5.645], [5.115, 5.558, 1.911], [8.231, 2.271, 8.021], [5.294, 2.545, 3.145]], "Mg": [[10.029, 1.391, 1.36], [1.976, 6.586, 6.04], [6.235, 2.654, 10.586], [3.5, 8.256, 0.512], [6.791, 10.358, 1.91], [3.568, 1.046, 8.572], [10.537, 4.327, 6.747], [2.548, 6.575, 8.745], [1.58, 9.713, 6.595], [2.649, 4.645, 3.553], [9.602, 9.87, 3.671]], "O": [[4.872, 9.009, 4.45], [4.662, 2.057, 4.79], [6.107, 6.42, 3.199], [5.744, 7.654, 6.688], [2.383, 4.697, 10.018], [9.194, 4.235, 5.28], [3.834, 6.887, 1.891], [2.263, 8.602, 3.381], [6.354, 4.724, 6.174], [4.644, 10.323, 7.648], [4.473, 7.731, 9.374], [8.61, 5.566, 2.739], [7.538, 9.253, 3.378], [1.8, 0.03, 8.393], [5.339, 4.777, 0.235], [10.536, 2.115, 10.266], [1.217, 5.456, 2.479], [3.453, 6.179, 4.725], [8.634, 10.458, 0.974], [0.429, 0.329, 2.69], [7.171, 9.248, 8.978], [9.974, 8.792, 9.721], [9.835, 8.193, 2.5], [7.152, 1.917, 6.553], [2.462, 9.96, 0.642], [1.194, 2.886, 7.305], [8.971, 7.002, 7.333], [7.949, 7.214, 4.846], [9.955, 5.72, 10.325], [3.468, 0.782, 2.752], [3.874, 5.479, 7.744], [10.399, 9.126, 5.614], [2.268, 0.529, 5.475], [4.172, 3.957, 2.464], [6.041, 1.602, 1.739], [9.428, 0.81, 7.978], [2.656, 8.098, 7.095], [9.363, 1.012, 4.709], [7.493, 9.514, 6.415], [7.092, 1.479, 9.232], [9.056, 3.887, 8.104], [4.221, 2.002, 10.204], [7.69, 7.576, 0.89], [6.931, 3.356, 3.635], [1.768, 7.477, 10.247], [0.384, 6.448, 4.896], [1.68, 3.297, 4.613], [1.002, 5.852, 7.619], [7.028, 6.314, 8.879], [7.878, 3.817, 0.255], [3.785, 2.588, 7.289], [9.887, 2.93, 2.589], [5.235, 9.452, 1.054]], "Zn": [[7.403, 5.159, 4.476], [9.779, 3.809, 10.086], [9.169, 10.533, 6.292], [10.35, 6.899, 8.839], [4.857, 5.919, 6.106], [0.384, 1.941, 3.951], [6.181, 8.424, 10.382], [0.864, 7.267, 3.105], [10.23, 4.735, 3.563], [0.603, 1.534, 8.599], [7.781, 5.173, 7.411], [7.968, 5.772, 0.024], [8.155, 3.693, 2.132], [8.562, 10.553, 9.571], [3.975, 0.201, 4.562], [2.615, 3.971, 8.224], [8.222, 2.534, 4.916], [3.584, 3.637, 0.425], [5.482, 2.931, 6.32], [1.279, 9.374, 9.803], [1.184, 5.788, 0.584], [4.251, 0.572, 0.952], [6.465, 0.228, 7.665], [5.172, 5.793, 9.163]]}}, "structure_relaxed_by_dft": {"cubic_cell_side_angstrom": 10.527, "positions_angstrom": {"Ga": [[6.633, 8.647, 4.999], [7.798, 7.265, 2.832], [2.551, 2.275, 5.854], [9.234, 8.603, 0.813], [4.33, 8.501, 7.601], [4.032, 7.573, 3.495], [7.338, 7.893, 7.738], [2.141, 10.225, 2.458], [9.592, 7.381, 5.613], [5.062, 5.471, 1.872], [8.188, 2.278, 7.973], [5.105, 2.428, 3.122]], "Mg": [[9.988, 1.39, 1.347], [1.995, 6.529, 5.991], [6.19, 2.64, 0.002], [3.433, 8.199, 0.527], [6.772, 10.287, 1.919], [3.543, 1.05, 8.513], [10.487, 4.29, 6.652], [2.555, 6.559, 8.69], [1.568, 9.66, 6.537], [2.606, 4.649, 3.5], [9.581, 9.828, 3.642]], "O": [[4.885, 8.962, 4.444], [4.51, 2.086, 4.85], [5.941, 6.49, 3.176], [5.733, 7.614, 6.669], [2.384, 4.709, 9.946], [9.128, 4.2, 5.217], [3.735, 6.754, 1.805], [2.371, 8.567, 3.316], [6.344, 4.716, 6.188], [4.6, 10.287, 7.538], [4.409, 7.678, 9.332], [8.429, 5.501, 2.7], [7.531, 9.218, 3.394], [1.809, 0.034, 8.316], [5.342, 4.684, 0.212], [0.051, 2.123, 10.226], [1.168, 5.438, 2.454], [3.448, 6.127, 4.67], [8.61, 10.411, 1.0], [0.472, 0.358, 2.684], [7.084, 9.216, 8.984], [9.899, 8.779, 9.642], [9.811, 8.135, 2.503], [7.101, 1.907, 6.507], [2.472, 9.942, 0.642], [1.189, 2.852, 7.187], [8.939, 6.965, 7.311], [7.898, 7.142, 4.828], [9.892, 5.709, 10.285], [3.577, 0.844, 2.746], [3.851, 5.458, 7.674], [10.358, 9.076, 5.562], [2.22, 0.517, 5.386], [4.081, 3.895, 2.412], [6.042, 1.58, 1.734], [9.385, 0.819, 7.951], [2.626, 8.05, 7.045], [9.296, 1.008, 4.668], [7.488, 9.466, 6.432], [7.04, 1.484, 9.181], [9.048, 3.877, 8.055], [4.209, 1.964, 10.139], [7.642, 7.545, 0.907], [6.748, 3.33, 3.644], [1.713, 7.468, 10.155], [0.402, 6.397, 4.855], [1.676, 3.309, 4.559], [1.02, 5.784, 7.561], [6.992, 6.293, 8.884], [7.859, 3.747, 0.249], [3.767, 2.604, 7.299], [9.779, 2.913, 2.565], [5.193, 9.326, 1.137]], "Zn": [[7.354, 5.107, 4.484], [9.753, 3.792, 10.043], [9.147, 10.489, 6.265], [10.332, 6.867, 8.796], [4.842, 5.898, 6.046], [0.368, 1.968, 3.957], [6.107, 8.311, 10.352], [0.938, 7.27, 3.098], [10.122, 4.735, 3.481], [0.625, 1.552, 8.522], [7.772, 5.177, 7.414], [7.927, 5.711, 0.098], [7.99, 3.571, 2.144], [8.509, 10.493, 9.53], [3.974, 0.139, 4.611], [2.533, 3.98, 8.143], [8.116, 2.5, 4.853], [3.518, 3.576, 0.405], [5.448, 2.949, 6.335], [1.264, 9.37, 9.74], [1.182, 5.776, 0.581], [4.275, 0.517, 0.896], [6.423, 0.242, 7.644], [5.144, 5.713, 9.095]]}}, "run_times": ["melt and quench on the learned potential PET-MAD-S 1.6 (with VASP's single points, to correct its pressure), 6 runs (96 to 100 atoms): 1,745 to 8,418 s each on 16 vCPUs (AMD EPYC, Intel Xeon).", "r²SCAN+rVV10 relaxation in VASP, 6 runs (96 to 100 atoms): 537 to 1,236 s each on 16 vCPUs (AMD EPYC, Intel Xeon).", "r²SCAN response to a field in VASP, 4 runs (96 to 100 atoms): 859 to 2,006 s each on 16 vCPUs (AMD EPYC, Intel Xeon).", "r²SCAN+rVV10 force constants in VASP, 4 runs (96 to 100 atoms): 753 to 1,654 s each on 16 vCPUs (AMD EPYC, Intel Xeon).", "r²SCAN+rVV10 elastic constants in VASP, 6 runs (96 to 100 atoms): 1,970 to 2,259 s each on 16 vCPUs (AMD EPYC, Intel Xeon).", "HSE06 levels in VASP, 4 runs (96 to 100 atoms): 240 to 309 s each on 16 vCPUs (AMD EPYC, Intel Xeon).", "r²SCAN optical spectrum in VASP, 4 runs (96 to 100 atoms): 1,376 to 1,910 s each on 16 vCPUs (AMD EPYC)."]}